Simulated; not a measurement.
{"material": "amorphous SiO₂/largely crystalline HfO₂ with an oxide layer of 75% Rb and 25% Nb", "family": "dipole layers between amorphous silica and largely crystalline hafnia", "design": {"dopant": "Nb", "codopant": "Rb", "share": 75}, "added_cations_1e14_per_cm2": {"Nb": 1.81, "Rb": 5.44}, "method": "Learned potentials made this structure. NEP89 quenched the two films, and PET-MAD relaxed them, and then, with every mass set to 25 u, melted the middle of the stack at 5000 K, held it at 3200 K for 4.5 ps, cooled it to 1400 K in 9 ps and then to 100 K, and relaxed it. r²SCAN at 500 eV (PAW, Γ point, dipole correction) then relaxed it for up to 12 steps, towards 0.12 eV/Å. Atoms tagged 0 stayed where the potentials put them, and those tagged 2 moved as one body. The undoped stacks' and crystalline oxides' values were calculated beforehand in the DFT code, with the same PAW files. A threshold shift is the vacuum step of a blank, which is the same stack with a layer of HfO₂, less this stack's.", "check_against_measurements": "This method missed its check: for six elements, differences between mean shifts were 0.32 V off, where 0.25 was allowed and predicting no change gives 0.44. That supports a large change's direction, and not its size. The other quantities are unchecked. No measured shift was compared for Nb. No measured shift was compared for Rb.", "limits": "There is no silicon channel, gate metal or fixed charge, and the layer was put at the interface by hand. The potentials have no explicit long-range electrostatics. PET-MAD's energies favour large dipoles more than r²SCAN's do, so it probably exaggerates differences between layers. The slab's free faces can set its gap. The melt's height is fixed by an assumed volume for each oxide, which the added thickness mostly repeats.", "note": "This is one small glass. Its step scatters from glass to glass by 0.6 to 1.2 V, depending on the layer, so only the mean of many is a prediction. A state's shares are as the DFT code divides it among the atoms, and another division would give other shares.", "zero_of_the_shifts": "The blank only adds HfO₂ to HfO₂, which should shift nothing, yet its vacuum step lies 0.26 ± 0.05 V from that of the stack with no layer, for an unknown cause. So the zero of these shifts is unsure by about that much, and those from the blank were mostly more negative than the measured ones.", "threshold_shift_of_all_cells_V": {"mean": -1.664, "standard_error": 0.115, "cells": 126, "mean_from_the_stack_with_no_layer": -1.396}, "r2SCAN": {"vacuum_step_hafnia_less_silica_eV": -1.039, "slab_gap_eV": 3.362, "highest_filled_state_shares": {"O": 0.92, "Si": 0.04, "Hf": 0.02, "Rb": 0.02, "Nb": 0.0}, "lowest_empty_state_shares": {"O": 0.32, "Si": 0.0, "Hf": 0.1, "Rb": 0.01, "Nb": 0.58}, "threshold_shift_V": 0.155, "largest_force_left_eV_per_angstrom": 0.294, "dopants": {"Nb": {"effective_coordination_number": 4.38, "oxygen_bond_angstrom": 1.909, "share_of_its_oxygens_on_Si": 0.0, "share_of_its_oxygens_on_Hf": 0.9}, "Rb": {"effective_coordination_number": 5.45, "oxygen_bond_angstrom": 2.898, "share_of_its_oxygens_on_Si": 0.6, "share_of_its_oxygens_on_Hf": 0.4}}, "Si_O_Si_bridges": 46, "oxygens_on_one_Si": 4, "O_O_bonds": 0}, "structure_from_the_learned_potentials": {"cell_angstrom": [10.5, 10.5, 30.0], "elements": "O Si O O O O Si O O O Si O O Si O O Si Si Si O O Si O O O Si Si O Si O O O Si O O Si Si O O Si O Si O Si O O O O Si Si O O Si O O Si O O Si O O O O O O O Si O O O Si O O O Hf O O O O O Hf O O Hf O O Hf O O O Hf O O O Hf O O O Hf O Hf O O O O O O O O O O O Hf O O Hf Hf Hf O O Hf O O Hf Hf Hf Hf Hf Hf Hf O O O Hf Hf Hf O O O O O O Hf O O Rb O Nb O O Rb Nb Rb O Rb O O Rb Rb O", "tags": "0100100010110011011101001011001101001001100010000001001000010111011011111122122211121122122121122121112221121222221121222221212221111111211112121111111111111111", "positions_angstrom": [[7.891, 5.193, 6.631], [9.376, 1.817, 10.852], [6.822, 0.282, 8.361], [1.609, 0.13, 8.312], [1.886, 1.638, 10.587], [0.536, 1.276, 6.19], [8.693, 3.921, 7.295], [8.406, 7.182, 8.332], [3.065, 6.306, 12.503], [0.491, 7.145, 8.225], [9.036, 4.615, 10.376], [7.879, 1.853, 10.139], [2.058, 3.404, 5.681], [9.74, 7.282, 9.271], [9.852, 5.994, 10.316], [6.999, 9.119, 10.351], [4.563, 2.6, 8.57], [4.384, 10.074, 11.789], [3.65, 4.997, 11.771], [7.499, 4.612, 10.92], [5.439, 8.671, 8.064], [2.488, 7.696, 11.707], [3.94, 5.146, 5.542], [1.858, 6.798, 5.952], [3.307, 5.093, 10.182], [4.308, 0.776, 6.241], [6.363, 5.751, 11.038], [3.225, 9.066, 12.249], [6.03, 9.64, 9.215], [7.02, 7.79, 6.158], [7.98, 8.893, 12.95], [5.627, 9.81, 12.749], [7.302, 1.797, 8.627], [0.968, 7.75, 11.963], [4.41, 7.724, 5.797], [0.564, 7.515, 6.628], [7.979, 8.376, 11.383], [9.622, 7.086, 6.0], [4.414, 2.258, 5.492], [3.187, 2.222, 11.315], [9.376, 1.03, 12.184], [1.221, 1.483, 9.114], [6.127, 2.892, 8.668], [3.434, 6.524, 6.278], [5.269, 5.014, 12.015], [3.928, 3.719, 7.615], [5.436, 10.142, 5.884], [4.317, 1.161, 7.833], [8.194, 6.815, 6.752], [3.628, 3.622, 6.026], [8.135, 2.38, 7.343], [3.025, 3.56, 12.247], [0.884, 2.815, 6.61], [3.536, 6.479, 7.888], [10.176, 1.358, 9.495], [1.424, 10.497, 6.69], [8.848, 4.271, 8.856], [2.868, 0.084, 5.953], [5.616, 8.594, 6.448], [9.786, 3.429, 11.162], [0.703, 9.109, 6.371], [7.242, 6.945, 11.643], [3.865, 1.085, 12.235], [4.781, 10.144, 10.202], [10.112, 3.799, 6.522], [4.172, 2.59, 10.112], [3.905, 6.414, 9.433], [1.507, 2.741, 8.127], [5.526, 6.296, 9.741], [9.335, 8.386, 10.429], [6.661, 9.377, 13.943], [3.187, 7.633, 10.2], [10.192, 1.009, 20.854], [8.334, 0.611, 18.948], [10.144, 0.731, 22.978], [8.396, 10.115, 22.691], [9.936, 8.751, 20.246], [6.644, 9.793, 24.503], [8.395, 7.391, 22.499], [8.391, 2.142, 22.492], [10.034, 4.914, 18.958], [8.266, 3.661, 18.731], [6.659, 6.204, 20.883], [4.893, 8.646, 24.08], [6.361, 9.31, 17.501], [10.341, 4.115, 17.049], [1.392, 8.647, 24.084], [1.392, 4.869, 22.694], [7.054, 0.147, 14.789], [4.893, 10.116, 22.689], [8.392, 3.393, 24.078], [0.096, 9.621, 17.306], [8.394, 4.866, 22.692], [5.048, 4.025, 18.694], [8.448, 7.474, 20.436], [3.144, 2.1, 24.447], [3.148, 7.352, 24.456], [0.816, 7.554, 15.536], [6.643, 5.98, 22.983], [3.175, 6.633, 20.423], [1.254, 7.554, 20.29], [8.379, 6.26, 18.812], [4.891, 4.868, 22.692], [6.64, 7.352, 24.451], [6.642, 2.101, 24.446], [1.516, 4.285, 19.043], [3.119, 1.237, 20.851], [4.889, 7.393, 22.496], [6.584, 0.935, 20.874], [4.891, 2.142, 22.492], [10.139, 2.099, 24.45], [1.392, 10.117, 22.691], [3.142, 0.731, 22.977], [1.39, 7.395, 22.501], [1.15, 1.682, 18.632], [8.405, 2.212, 20.323], [8.394, 8.645, 24.082], [4.842, 2.417, 20.364], [3.142, 9.793, 24.504], [1.389, 2.144, 22.494], [4.892, 3.393, 24.078], [10.145, 9.792, 24.507], [10.14, 7.35, 24.46], [3.368, 5.143, 18.581], [10.142, 5.983, 22.986], [0.113, 10.345, 19.117], [1.391, 3.395, 24.08], [6.645, 0.73, 22.976], [3.142, 5.983, 22.984], [1.64, 8.166, 17.064], [5.462, 6.644, 18.602], [3.322, 6.731, 17.269], [4.667, 9.35, 19.542], [1.578, 2.644, 20.462], [6.74, 4.904, 19.263], [5.069, 7.636, 20.328], [6.642, 4.541, 24.505], [6.66, 3.466, 20.678], [5.306, 1.318, 18.673], [10.155, 6.19, 20.842], [2.988, 3.856, 16.976], [10.142, 4.54, 24.508], [4.917, 8.084, 16.735], [3.141, 4.541, 24.507], [5.953, 8.218, 14.945], [8.668, 7.939, 16.261], [6.933, 8.742, 20.308], [6.339, 10.32, 19.109], [0.804, 6.745, 18.519], [3.32, 3.754, 20.508], [0.498, 9.919, 13.602], [1.34, 2.981, 17.11], [8.747, 1.532, 16.247], [3.395, 9.202, 16.485], [6.764, 2.158, 12.691], [1.212, 1.924, 15.7], [10.089, 3.49, 20.444], [0.529, 5.612, 13.67], [4.338, 1.243, 15.894], [1.77, 9.191, 19.342]]}, "structure_after_r2SCAN": {"cell_angstrom": [10.5, 10.5, 30.0], "elements": "O Si O O O O Si O O O Si O O Si O O Si Si Si O O Si O O O Si Si O Si O O O Si O O Si Si O O Si O Si O Si O O O O Si Si O O Si O O Si O O Si O O O O O O O Si O O O Si O O O Hf O O O O O Hf O O Hf O O Hf O O O Hf O O O Hf O O O Hf O Hf O O O O O O O O O O O Hf O O Hf Hf Hf O O Hf O O Hf Hf Hf Hf Hf Hf Hf O O O Hf Hf Hf O O O O O O Hf O O Rb O Nb O O Rb Nb Rb O Rb O O Rb Rb O", "tags": "0100100010110011011101001011001101001001100010000001001000010111011011111122122211121122122121122121112221121222221121222221212221111111211112121111111111111111", "positions_angstrom": [[7.891, 5.193, 6.631], [9.397, 1.849, 10.854], [6.822, 0.282, 8.361], [1.609, 0.13, 8.312], [1.891, 1.654, 10.591], [0.536, 1.276, 6.19], [8.693, 3.921, 7.295], [8.406, 7.182, 8.332], [3.117, 6.327, 12.468], [0.491, 7.145, 8.225], [9.094, 4.615, 10.363], [7.901, 1.875, 10.134], [2.058, 3.404, 5.681], [9.74, 7.282, 9.271], [9.868, 6.013, 10.328], [7.01, 9.053, 10.284], [4.563, 2.6, 8.57], [4.506, 10.137, 11.785], [3.709, 5.024, 11.745], [7.598, 4.626, 10.996], [5.439, 8.671, 8.064], [2.718, 7.733, 11.617], [3.94, 5.146, 5.542], [1.858, 6.798, 5.952], [3.389, 5.118, 10.153], [4.308, 0.776, 6.241], [6.455, 5.764, 11.026], [3.465, 9.032, 12.293], [6.03, 9.64, 9.215], [7.02, 7.79, 6.158], [8.212, 9.048, 12.789], [5.85, 10.016, 12.613], [7.302, 1.797, 8.627], [1.177, 7.868, 11.556], [4.41, 7.724, 5.797], [0.564, 7.515, 6.628], [8.044, 8.406, 11.309], [9.622, 7.086, 6.0], [4.414, 2.258, 5.492], [3.195, 2.242, 11.314], [9.398, 1.162, 12.241], [1.221, 1.483, 9.114], [6.127, 2.892, 8.668], [3.434, 6.524, 6.278], [5.329, 5.065, 11.992], [3.928, 3.719, 7.615], [5.436, 10.142, 5.884], [4.317, 1.161, 7.833], [8.194, 6.815, 6.752], [3.628, 3.622, 6.026], [8.135, 2.38, 7.343], [3.072, 3.595, 12.222], [0.884, 2.815, 6.61], [3.536, 6.479, 7.888], [10.184, 1.323, 9.516], [1.424, 10.497, 6.69], [8.848, 4.271, 8.856], [2.868, 0.084, 5.953], [5.616, 8.594, 6.448], [9.892, 3.442, 11.098], [0.703, 9.109, 6.371], [7.296, 6.987, 11.648], [3.862, 1.098, 12.232], [4.824, 10.222, 10.184], [10.112, 3.799, 6.522], [4.178, 2.596, 10.11], [4.075, 6.381, 9.381], [1.507, 2.741, 8.127], [5.698, 6.155, 9.629], [9.384, 8.434, 10.369], [6.962, 9.66, 13.76], [3.586, 7.665, 10.209], [10.996, 1.609, 20.178], [9.134, 1.184, 18.293], [10.927, 1.358, 22.325], [9.18, 10.742, 22.038], [10.655, 9.35, 19.583], [7.428, 10.42, 23.85], [9.178, 8.018, 21.846], [9.175, 2.769, 21.838], [10.79, 5.507, 18.338], [9.062, 4.201, 18.11], [7.426, 6.782, 20.234], [5.676, 9.273, 23.427], [7.436, 9.719, 16.971], [11.078, 4.776, 16.391], [2.176, 9.274, 23.43], [2.176, 5.496, 22.04], [7.307, 0.506, 14.49], [5.676, 10.743, 22.035], [9.176, 4.02, 23.424], [0.76, 10.116, 16.651], [9.177, 5.494, 22.038], [5.902, 4.385, 17.997], [9.19, 8.064, 19.789], [3.928, 2.727, 23.794], [3.931, 7.978, 23.803], [1.437, 7.94, 14.887], [7.427, 6.607, 22.329], [3.906, 7.195, 19.903], [2.005, 8.127, 19.652], [9.1, 6.817, 18.187], [5.674, 5.495, 22.039], [7.423, 7.979, 23.798], [7.426, 2.728, 23.792], [2.27, 4.86, 18.395], [3.904, 1.808, 20.183], [5.673, 8.02, 21.843], [7.394, 1.524, 20.221], [5.674, 2.769, 21.838], [10.923, 2.726, 23.797], [2.176, 10.744, 22.038], [3.926, 1.358, 22.323], [2.173, 8.022, 21.848], [1.89, 2.256, 17.948], [9.209, 2.802, 19.689], [9.178, 9.272, 23.429], [5.662, 2.895, 19.674], [3.925, 10.42, 23.85], [2.173, 2.771, 21.84], [5.675, 4.02, 23.424], [10.928, 10.419, 23.854], [10.924, 7.977, 23.806], [4.205, 5.545, 17.956], [10.926, 6.61, 22.332], [0.877, 10.898, 18.437], [2.175, 4.022, 23.426], [7.428, 1.356, 22.322], [3.925, 6.61, 22.331], [2.25, 8.62, 16.396], [6.098, 6.971, 18.05], [3.927, 7.259, 16.831], [5.426, 9.58, 18.474], [2.344, 3.213, 19.793], [7.508, 5.401, 18.639], [5.801, 8.122, 19.707], [7.426, 5.168, 23.852], [7.444, 4.034, 20.074], [6.085, 1.684, 18.035], [10.888, 6.795, 20.208], [3.744, 4.361, 16.341], [10.926, 5.167, 23.854], [5.457, 8.643, 16.552], [3.924, 5.168, 23.854], [6.445, 8.47, 14.758], [9.29, 8.179, 15.651], [7.608, 9.327, 19.751], [7.302, 10.818, 18.418], [1.428, 7.327, 17.912], [4.139, 4.296, 19.776], [0.927, 10.106, 13.101], [2.03, 3.587, 16.454], [9.521, 1.736, 15.257], [3.964, 9.688, 15.93], [6.68, 2.383, 12.556], [1.856, 2.557, 15.035], [10.879, 4.093, 19.838], [0.55, 5.835, 13.375], [4.816, 1.727, 15.485], [2.513, 9.763, 18.72]]}, "run_times": ["melt and quench of 2 cells with the learned potential PET-MAD, 64 runs (160 atoms): 2,134 to 6,205 s each on 4 vCPUs (AMD EPYC, Intel Xeon).", "r²SCAN relaxation, 126 runs (160 atoms): 122 to 906 s each on 16 vCPUs (AMD EPYC, Intel Xeon).", "HSE06 single point, 4 runs (160 atoms): 405 to 897 s each on 16 vCPUs (AMD EPYC, Intel Xeon)."]}